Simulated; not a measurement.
{"formula": "BaTa2O3(PO4)2", "space_group": "R-3m", "property": "refractive index and optical absorption", "method": {"name": "r²SCAN by independent particles, moved to HSE06's gap, without excitons, local fields, phonons or spin–orbit coupling", "program": "dft", "known_error": "In our tests on 54 crystals with direct gaps over 1.2 eV, it missed the refractive index measured below the gap by 3% on average, while Abbe numbers were about a quarter too high, and absorption near the edge was often only half the measured."}, "notes": ["The onsets share the error of HSE06's gap. In our tests on 35 oxides of early transition metals to which it gave over 4 eV, HSE06's gap was always wider than the measured one, mostly an edge of absorption, by 1.0 eV on average.", "The remaining notes are on the crystal's structure and ground state.", "In a wide-gap oxide of Ti, V, Nb, Ta, Mo or W, the gap in r²SCAN is typically 0 to 15% below the measured edge of absorption, by our tests."], "caution": "Some of these results are doubtful; see the notes after them.", "structure": {"cell": {"a": 5.29, "c": 29.153}, "sites": [["Ba", "3a", 0, 0, 0], ["Ta", "6c", 0, 0, 0.1292], ["P", "6c", 0, 0, 0.3997], ["O", "6c", 0, 0, 0.3481], ["O", "9d", 0.5, 0, 0.5], ["O", "18h", 0.1588, 0.8412, 0.5819]], "relaxed_in": "r²SCAN", "starting_structure": "a calculated one, made by putting other elements into a structure from the Materials Project or the Crystallography Open Database and relaxing it with the learned potential PET-OMat"}, "values": {"refractive_index_at_long_wavelengths": 1.81, "electronic_permittivity": 3.27, "refractive_index_at_589_nm": 1.84, "refractive_index_at_589_nm_by_polarisation": {"across c": 1.85, "along c": 1.83}, "birefringence_at_long_wavelengths": 0.01, "birefringence_at_589_nm": 0.019, "abbe_number": 31, "onset_of_direct_absorption_at_1_per_μm_eV": 4.58, "onset_above_band_gap_eV": 0.23, "onset_of_direct_absorption_at_10_per_μm_eV": 5.13, "direct_absorption_at_589_nm_per_μm": 0, "efficiency_of_an_ideal_solar_cell_0.5_μm_thick_by_direct_absorption_percent": 0.0}, "ground_state": {"method": "r²SCAN", "program": "dft", "energy_above_hull_meV_per_atom": 0, "magnetic_order": "none"}, "notes_on_the_results": {"notes": ["Every transition is moved up by 1.06 eV, which makes the least direct gap 4.35 eV, as in HSE06. That is also its band gap.", "The transition across r²SCAN's least direct gap, at Γ, is forbidden or nearly so: its Kane energy 2|p|²/m is under 0.01 eV. The first transition at that point whose mean Kane energy is 1 eV or more lies 0.75 eV higher.", "Some polarisation reaches 1 per μm at 4.57 eV, and at 4.91 eV all of them do, a spread of 0.35 eV. By axis, it is first reached at 4.57 eV across c and 4.91 eV along c.", "Up to 11 eV, the mean ε₂, smoothed, has peaks of 3.3 at 5.6 eV, 3.3 at 7.5 eV and 1.9 at 9.6 eV.", "Spin–orbit coupling, which is left out, narrows the least direct gap by 0.08 eV, and may move the onsets by as much."]}, "run_times": {"this_property": ["HSE06 single point with band energies (16 atoms, 25 k-points, bands at 3 k-points): 9 s on 16 vCPUs (AMD EPYC).", "r²SCAN single point with independent-particle optics, 2 runs (16 atoms, 81 k-points): 12 s (1 k-point for the optics, 41 empty bands) and 5.1 min (65 empty bands) on 4 vCPUs (AMD EPYC).", "Together these used 23 vCPU-minutes."]}}